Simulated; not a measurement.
{"formula": "YCo3O6", "space_group": "C2/m", "property": "point defect", "of": {"defect": "interstitial Y"}, "method": {"name": "r²SCAN supercell at one k-point, searched from several starting structures in PBEsol, corrected for its size, and set against HSE06's band edges", "program": "VASP 6.6.1, with our DFT code for the band edges and the permittivity, and pydefect 0.10.1 for the correction"}, "notes": ["Charges from +3 to −3 were calculated, in a supercell of 80 atoms whose images lie 9.8 Å apart. There, at one mean-value k-point, away from Γ, VASP relaxed 28 defect structures with PBEsol, and then, with r²SCAN, the best at each charge that the defect held. A relaxation stops, often at its first step in the second functional, once it is predicted to gain under 4 meV more in the first or 8 meV in the second, and that gain is counted. One that runs out of steps may have up to 50 meV left. The size correction (after Kumagai and Oba) uses a static permittivity of 11.2 to 11.6 by axis.", "Each charge's spin was chosen at a k-point that splits degenerate levels, and in PBEsol unless another came close there, so a higher one may be the true one. Only its likeliest places were calculated, so a lower one may have been missed. Only the nearest neighbours are listed, so longer bonds may be left out. The host's Co may turn high-spin beside a defect, which wasn't sought, so lower states may have been missed.", "The remaining notes are on the crystal's structure and ground state.", "The gap in r²SCAN is typically 20 to 30% too narrow, by our tests."], "caution": "Some of these results are doubtful; see the notes after them.", "values": {"stable_charges": null, "transition_levels": null, "formation_energy_with_fermi_level_at_valence_band_top_eV": null, "formation_energy_with_fermi_level_in_mid_gap_eV": null}, "structure": {"cell": {"a": 4.881, "b": 8.448, "c": 5.452, "beta": 107.28}, "sites": [["Y", "2a", 0, 0, 0], ["Co", "2d", 0, 0.5, 0.5], ["Co", "4h", 0, 0.1682, 0.5], ["O", "4i", 0.2277, 0, 0.6907], ["O", "8j", 0.2319, 0.3345, 0.6928]], "relaxed_in": "r²SCAN", "starting_structure": "a guess, made by putting other elements into another crystal's structure, and relaxing or resizing it with learned potentials"}, "ground_state": {"method": "r²SCAN", "program": "our DFT code", "energy_above_hull_meV_per_atom": 5, "magnetic_order": "none"}, "notes_on_the_results": {"notes": ["The band edges are HSE06's, by our DFT code, 4.2 eV apart. Aligned by the mean electrostatic potential, HSE06's valence-band top lies 1.58 eV below r²SCAN's, and its conduction-band bottom 0.77 eV above r²SCAN's, whose gap is 1.82 eV with the supercell's settings. Unless it is said below, a deep level stays put while those edges move, so its depth changes by that edge's shift.", "The defect's levels aren't settled, since at a charge of −2 a run didn't finish or didn't settle.", "The study goes on without counting those runs of the defect, so none of the numbers below is settled. That leaves no calculated state at a charge of −2, though one there may be stable. It may lie far lower, so any formation energy below may be far too high, and any charge beyond those that were calculated is a guess. As the Fermi level rises through the gap, the defect's charge goes from +3 to +2, then +1, then 0, then −1, then −3. (+3/+2) lies 2.30 eV above the valence-band top and 1.87 eV below the conduction-band bottom. (+2/+1) lies 2.45 eV above the valence-band top and 1.72 eV below the conduction-band bottom. (+1/0) lies 2.99 eV above the valence-band top and 1.18 eV below the conduction-band bottom. (0/−1) lies 3.21 eV above the valence-band top and 0.96 eV below the conduction-band bottom. (−1/−3) isn't settled: at a charge of −2, a state that holds its hole may be missing. Whatever that state's energy, the charges −1 and −3 cross 3.60 eV above the valence-band top and 0.57 eV below the conduction-band bottom. The charge of −1 may not be stable at all, since the state at a charge of −2 may lie lower.", "At a charge of +3, it has 6 O at 2.24 Å. At a charge of +2, with one unpaired electron and 78% of the atoms' spin on one Co, it has 6 O at 2.17 to 2.28 Å. At a charge of +1, with four unpaired electrons and 59% of the atoms' spin on one Co, it has 6 O at 2.18 to 2.29 Å. At a charge of 0, with one unpaired electron and 82% of the atoms' spin on three Co, it has 6 O at 2.17 to 2.32 Å. At a charge of −1, with two unpaired electrons and 82% of the atoms' spin on four Co, it has 6 O at 2.20 to 2.33 Å.", "Formation energy, not settled: 5.07 eV with the Fermi level in mid-gap (−1.18 eV at the valence-band top and 4.46 eV at the conduction-band bottom), with a chemical potential, counted from the element at 0 K, of −8.58 eV for Y, in equilibrium with solid Co₂O₃ (structure by analogy), solid YCoO₃ from the Materials Project and solid Co₃O₄ from the Materials Project. By these energies the crystal can't form from O₂ at 1000 K and 1 bar (−1.10 eV for O), so, of the growths that its competing phases allow, the one that needs the least of that gas is taken, whether or not it is the best. Where the energy is below zero, the defect would form until it had moved the Fermi level. These energies put the crystal 5 meV per atom above its competing phases of other formulas, which is within the functional's error, so it is taken as level with them, which narrows the chemical potentials' range or fixes them.", "At a charge of +2 the defect can capture a hole from the valence-band top, which frees 2.30 eV. Its luminescence isn't settled, since its levels aren't, so these numbers are only for information. The atoms then move, by 2.0 amu^½ Å in mass-weighted distance, and give 0.78 eV to phonons, so the emission peaks at 1.53 eV. Of that relaxation, 0.13 eV is the correction for the cell's size, mostly for the ions' polarisation beyond it. The motion and its forces are only those within the cell. By the forces that set off that motion, the phonons' mean energy is 50 meV, and so the Huang–Rhys factor is 16. That makes the band 0.46 eV wide at half its height in the cold, and 0.54 eV at 300 K. The two states' parabolas cross 0.75 eV up, which is the classical barrier to capture without light. Any error in HSE06's gap passes into these energies.", "The spin isn't settled, since with two unpaired electrons the charge of +1 lies only about 0.11 eV higher than with four; and with three unpaired electrons the charge of 0 lies only about 0.01 eV higher than with one; and with four unpaired electrons the charge of −1 lies only about 0.01 eV higher than with two."], "on_the_method": {"known_error": "This sort of defect wasn't checked systematically, but donors' levels deeper than 0.1 eV were 0.4 eV from measured ones on average, and anion vacancies' 0.6 eV; formation energies were 0.5 eV off for Schottky and Frenkel pairs, nearly all in halides, and a like calculation of neutral oxygen vacancies was 0.8 eV off."}}, "run_times": {"this_property": ["Our DFT code, r²SCAN single point (10 atoms, 100 k-points): 6 s on 4 vCPUs (Intel Xeon).", "Our DFT code, HSE06 single point with band energies (10 atoms, 100 k-points, bands at 9 k-points): 79 s on 16 vCPUs (Intel Xeon).", "Our DFT code, r²SCAN single point with band energies (10 atoms, 180 k-points, bands at 4 k-points): 9 s on 4 vCPUs (Intel Xeon).", "Our DFT code, r²SCAN DFPT Γ-point phonons, permittivity and Born charges with their ground state (10 atoms, 180 k-points, further k-points of its own for the field's response): 33 s on 16 vCPUs (Intel Xeon).", "pydefect, finite-size charge corrections, 33 runs: 2 to 3 s each on 4 vCPUs, summing to 75 s.", "Its runs, timed or not, include those on the perfect crystal, and any on an element, but not those behind its hull of competing phases."]}}